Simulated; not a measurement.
{"formula": "SmErNCl3", "space_group": "C2/m", "property": "band gap", "method": {"name": "HSE06, without phonons or spin–orbit coupling", "program": "our DFT code", "known_error": "In our tests on six semiconductors with 4f electrons in the core, HSE06's gap was narrower than the measured one, mostly an edge of absorption, by 0.35 eV on average and by up to 0.6."}, "notes": ["Real 4f levels can lie within the gap, and absorb light below it.", "Coordinates of k are in the reciprocal axes of the conventional cell.", "The remaining notes are on the crystal's structure and ground state.", "Sm and Er are calculated as trivalent, with their 4f electrons held in the core, so those moments and levels are left out. Their PAW files are pslibrary's, regenerated with an added f projector that was set by agreement with VASP.", "Sm's empty 4f level may really lie below the conduction band, and narrow the gap."], "caution": "The crystal's structure or ground state is in some doubt; see the notes after the results.", "values": {"band_gap_eV": 3.1, "gap_type": "indirect", "valence_top_at": "zone-boundary point k = (0.5, 0.5, 0)", "conduction_bottom_at": "zone-boundary point k = (1, 0, 0)", "least_direct_gap_eV": 3.92, "least_direct_gap_at": "zone-boundary point k = (1, 0, 0)"}, "structure": {"cell": {"a": 15.351, "b": 3.855, "c": 10.396, "beta": 118.3}, "sites": [["Sm", "4i", 0.1362, 0, 0.2939], ["Er", "4i", 0.411, 0, 0.0472], ["N", "4i", 0.4267, 0, 0.8469], ["Cl", "4i", 0.0591, 0, 0.7517], ["Cl", "4i", 0.2255, 0, 0.1095], ["Cl", "4i", 0.3419, 0, 0.483]], "relaxed_in": "r²SCAN+rVV10", "starting_structure": "a calculated one from the Open Quantum Materials Database"}, "ground_state": {"method": "r²SCAN+rVV10", "program": "our DFT code", "energy_above_hull_meV_per_atom": 23, "band_gap_eV": 2.35, "magnetic_order_without_4f_moments": "none"}, "notes_on_the_results": {"notes": ["The remaining notes are on the crystal's structure and ground state.", "The crystal's strongest bonds, judged by their lengths, formed layers before its relaxation, and now form a three-dimensional network."]}, "run_times": {"this_property": ["Our DFT code, HSE06 single point with band energies (12 atoms, 36 k-points, bands at 4 k-points): 1.9 min on 16 vCPUs (Intel Xeon)."]}}